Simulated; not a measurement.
{"formula": "Rb2CeAc2O6", "space_group": "C2/m", "property": "refractive index and optical absorption", "method": {"name": "r²SCAN by independent particles, moved to HSE06's gap, without excitons, local fields, phonons or spin–orbit coupling", "program": "dft", "known_error": "In our tests on 54 crystals with direct gaps over 1.2 eV, it missed the refractive index measured below the gap by 3% on average, while Abbe numbers were about a quarter too high, and absorption near the edge was often only half the measured."}, "notes": ["r²SCAN misplaces the f levels of Ce, so the transitions from or to them are unreliable.", "The onsets share the error of HSE06's gap. In our three tests on gaps that end in an empty f level, HSE06 without spin–orbit coupling lay 0 to 1.1 eV above the measured optical gap.", "Coordinates of k are in the reciprocal axes of the conventional cell.", "The remaining notes are on the crystal's structure and ground state.", "The gap in r²SCAN is typically 20 to 30% too narrow, by our tests.", "With spin–orbit coupling a gap in r²SCAN is usually too narrow, so it needn't be nearer the real one than the gap without."], "caution": "Some of these results are doubtful; see the notes after them.", "values": {"refractive_index_at_long_wavelengths": 1.79, "electronic_permittivity": 3.21, "refractive_index_at_589_nm": 1.82, "refractive_index_at_589_nm_by_polarisation": {"nearly perpendicular to the ab plane": 1.73, "at 3° from a": 1.87, "along b": 1.87}, "birefringence_at_long_wavelengths": 0.121, "birefringence_at_589_nm": 0.134, "abbe_number": 32, "onset_of_direct_absorption_at_1_per_μm_eV": 4.46, "onset_above_band_gap_eV": 0.27, "onset_of_direct_absorption_at_10_per_μm_eV": 4.76, "direct_absorption_at_589_nm_per_μm": 0, "efficiency_of_an_ideal_solar_cell_0.5_μm_thick_by_direct_absorption_percent": 0.0}, "structure": {"cell": {"a": 6.566, "b": 11.241, "c": 6.908, "beta": 106.5}, "sites": [["Rb", "4g", 0, 0.1617, 0], ["Ce", "2c", 0, 0, 0.5], ["Ac", "4h", 0, 0.3355, 0.5], ["O", "4i", 0.2406, 0, 0.3271], ["O", "8j", 0.2011, 0.1592, 0.6668]], "relaxed_in": "r²SCAN", "starting_structure": "a calculated one from the Alexandria database"}, "ground_state": {"method": "r²SCAN", "program": "dft", "energy_above_hull_meV_per_atom": 67, "magnetic_order": "none"}, "notes_on_the_results": {"notes": ["Every transition is moved up by 1.62 eV, which makes the least direct gap 4.19 eV, as in HSE06. That is also its band gap.", "The transition across r²SCAN's least direct gap, at the zone-boundary point k = (0, 1, 0), is forbidden or nearly so: its Kane energy 2|p|²/m is under 0.01 eV. No transition at that point up to 3.0 eV higher has a mean Kane energy of 1 eV.", "Some polarisation reaches 1 per μm at 4.42 eV, and at 4.56 eV all of them do, a spread of 0.14 eV. The first polarisation lies along b and the last at 3° from c, 90° apart.", "Up to 11 eV, the mean ε₂, smoothed by 0.1 eV, has peaks of 1.2 at 5.4 eV, 2.4 at 6.8 eV and 3.3 at 9.7 eV.", "Spin–orbit coupling, which is left out, narrows the least direct gap by 0.29 eV, and may move the onsets by as much."]}, "run_times": {"this_property": ["HSE06 single point with band energies (11 atoms, 36 k-points, bands at 3 k-points): 3.7 min on 16 vCPUs (Intel Xeon).", "r²SCAN single point with independent-particle optics, 2 runs (11 atoms, 84 k-points): 62 s (1 k-point for the optics, 58 empty bands) and 9.7 min (83 empty bands, k·p interpolation between the k-points) on 4 vCPUs (Intel Xeon).", "Together these used 1.7 vCPU-hours."]}}